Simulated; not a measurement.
{"formula": "Ca3Lu4O9", "space_group": "R3", "property": "band gap under pressure", "method": {"name": "r²SCAN, from cells of slightly less and more volume with the shape and atoms relaxed, at 0 K", "program": "dft", "known_error": "In our tests of r²SCAN on nine mostly stiff crystals without moments, the gap's dE/d ln V was on average 1.0 eV from the measured one and its dE/dP 7 meV per GPa, though a soft crystal's error per GPa can be many times that."}, "notes": ["The remaining notes are on the crystal's structure and ground state.", "The gap in r²SCAN is typically 20 to 30% too narrow, by our tests."], "values": {"gap_slope_with_pressure_meV_per_GPa": 25.0, "gap_slope_with_log_volume_eV": -3.34, "least_direct_gap_slope_with_log_volume_eV": -3.34, "hydrostatic_bulk_modulus_GPa": 134}, "structure": {"cell": {"a": 5.705, "c": 24.493}, "sites": [["Ca", "3a", 0, 0, 0], ["Ca", "3a", 0, 0, 0.1749], ["Ca", "3a", 0, 0, 0.5614], ["Lu", "3a", 0, 0, 0.3054], ["Lu", "3a", 0, 0, 0.4308], ["Lu", "3a", 0, 0, 0.7431], ["Lu", "3a", 0, 0, 0.8702], ["O", "9b", 0.0246, 0.7167, 0.3701], ["O", "9b", 0.0585, 0.3444, 0.4793], ["O", "9b", 0.0575, 0.7159, 0.919]], "relaxed_in": "r²SCAN", "starting_structure": "a guess, made by putting other elements into another crystal's structure, and relaxing or resizing it with learned potentials"}, "ground_state": {"method": "r²SCAN", "program": "dft", "energy_above_hull_meV_per_atom": 96, "band_gap_eV": 4.15, "magnetic_order": "none"}, "notes_on_the_results": {"notes": ["With 2% less and more volume (steps of 0.02 in ln V), and the shape and atoms relaxed, the pressure changes by +2.79 and −2.56 GPa, which is a bulk modulus of 134 GPa. Each 1% of volume changes a by 0.33% and c by 0.33%.", "The r²SCAN gap changes by +66 meV when squeezed and by −67 meV when stretched, so dE/d ln V is −3.34 eV and dE/dP is 25.0 meV per GPa.", "The gap stays direct, so the least direct gap has nearly the same slope."]}, "run_times": {"this_property": ["r²SCAN relaxation in a fixed cell, 5 runs (16 atoms, 196 k-points): from 9 s (1 step) to 30 s (5 steps) on 16 vCPUs (AMD EPYC), summing to 1.9 min.", "r²SCAN single point with band energies, 3 runs (16 atoms, 49 k-points, bands at 35 k-points): 25 to 26 s each on 4 vCPUs (AMD EPYC), summing to 77 s.", "Together these used 36 vCPU-minutes."]}}